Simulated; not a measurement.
{"formula": "LiSrBi", "space_group": "Pnma", "property": "band gap under pressure", "method": {"name": "r²SCAN+rVV10, from cells of slightly less and more volume with the shape and atoms relaxed, at 0 K", "program": "dft", "known_error": "In our tests of r²SCAN on nine mostly stiff crystals without moments, the gap's dE/d ln V was on average 1.0 eV from the measured one and its dE/dP 7 meV per GPa, though a soft crystal's error per GPa can be many times that."}, "notes": ["The remaining notes are on the crystal's structure and ground state.", "The ground state's two gaps alone don't show whether spin–orbit coupling has inverted the bands.", "Without spin–orbit coupling, the gap in r²SCAN+rVV10 of a compound of Pb, Bi or Po can be far wider than the real one, as it is in PbTe and Bi₂Te₃.", "With spin–orbit coupling a gap in r²SCAN+rVV10 is usually too narrow, unless the bands are inverted, so it needn't be nearer the real one than the gap without."], "caution": "Some of these results are doubtful; see the notes after them.", "values": {"gap_slope_with_pressure_meV_per_GPa": -53.0, "gap_slope_with_log_volume_eV": 1.75, "least_direct_gap_slope_with_log_volume_eV": 1.75, "hydrostatic_bulk_modulus_GPa": 33.0}, "structure": {"cell": {"a": 8.148, "b": 4.894, "c": 8.594}, "sites": [["Li", "4c", 0.1589, 0.25, 0.0753], ["Sr", "4c", 0.0038, 0.25, 0.7077], ["Bi", "4c", 0.276, 0.25, 0.4062]], "relaxed_in": "r²SCAN+rVV10", "starting_structure": "a calculated one from the Materials Project"}, "ground_state": {"method": "r²SCAN+rVV10", "program": "dft", "energy_above_hull_meV_per_atom": 0, "band_gap_eV": 0.92, "band_gap_with_spin_orbit_eV": 0.42, "magnetic_order": "none"}, "notes_on_the_results": {"notes": ["With 2% less and more volume (steps of 0.02 in ln V), and the shape and atoms relaxed, the pressure changes by +0.69 and −0.63 GPa, which is a bulk modulus of 33.0 GPa. Each 1% of volume changes a by 0.33%, b by 0.23% and c by 0.44%.", "The r²SCAN+rVV10 gap changes by −36 meV when squeezed and by +34 meV when stretched, so dE/d ln V is 1.75 eV and dE/dP is −53.0 meV per GPa.", "The gap stays direct, so the least direct gap has nearly the same slope.", "Spin–orbit coupling more than halves the gap in r²SCAN+rVV10, so these values, which leave it out, may be far off.", "The remaining notes are on the crystal's structure and ground state.", "Only estimates put some other structures of this formula higher, so one may still be lower. They rest partly on a stored DFT result in the DFT code's r²SCAN, shifted by a fit to the scale of the DFT code's r²SCAN+rVV10, and partly on a structure that a learned potential relaxed, and DFT didn't."]}, "run_times": {"this_property": ["r²SCAN+rVV10 relaxation in a fixed cell, 6 runs (12 atoms, 128 k-points): from 8 s (1 step) to 20 s (4 steps) on 16 vCPUs (AMD EPYC), summing to 81 s.", "r²SCAN+rVV10 single point with band energies, 3 runs (12 atoms, bands at 46 k-points): from 8 s (60 k-points) to 11 s (72 k-points) on 16 vCPUs (AMD EPYC), summing to 28 s.", "Together these used 29 vCPU-minutes."]}}